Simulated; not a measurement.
{"formula": "V1.5Nb0.5GaC", "space_group": "P6_3/mmc", "property": "random alloy", "of": {"alloy": "(V1-xNbx)2GaC", "x": 0.25}, "method": {"name": "r²SCAN on a special quasirandom cell of 64 atoms, at 0 K and without the entropy of mixing", "program": "The DFT code, and icet 4.0 for the arrangement", "known_error": "We have no test on such alloys, and in our tests on eight alloys of two metals, the mixing energy missed the measured or fitted one by 17 meV per atom on average, and by 48 in Cu–Au."}, "notes": ["Neither end member was found to have moments, and the cell was calculated without spin.", "The distances are means over each shared site's 3 nearest atoms.", "The formation energy is relative to bcc V, bcc Nb, α-Ga and graphite.", "Our list of phases has no other structure of this formula, so none was compared."], "structure": {"cell": {"a": 2.981, "c": 12.979}, "sites": [[{"V": 0.75, "Nb": 0.25}, "4f", "1/3", "2/3", 0.5868], ["Ga", "2c", "1/3", "2/3", 0.25], ["C", "2a", 0, 0, 0]], "relaxed_in": "r²SCAN", "starting_structure": "one between the relaxed V2GaC and Nb2GaC, both begun in the structure of V2GaC, which is a calculated one from the Materials Project"}, "values": {"mixing_energy_meV_per_atom": 26.2, "interaction_parameter_eV_per_shared_site": 0.28, "formation_energy_eV_per_atom": -0.565, "density_g_per_cm3": 6.8, "volume_Å3_per_atom": 12.49, "volume_above_vegards_law_percent": 0.6, "mean_nearest_neighbour_distances_Å": {"V–C": 2.03, "Nb–C": 2.15}}, "ground_state": {"method": "r²SCAN", "program": "dft", "energy_above_hull_meV_per_atom": 26}, "notes_on_the_results": {"notes": ["The mixing energy takes the end members on the cell's own k-points, and would be 26.0 meV per atom with them on their usual meshes. In our tests on small cells of metals, the k-points left errors of up to 4 meV per atom in the mixing energy.", "The structure is the supercell's average, in V2GaC's symmetry, and the atoms lie up to 0.22 Å from its sites. A learned potential took the relaxation's first steps, and DFT finished it."]}, "run_times": {"this_property": ["r²SCAN single point, 18 runs: from 4 s (8 atoms, 432 k-points, light settings) to 83 s (8 atoms, 960 k-points) on 4 vCPUs, summing to 5.2 min.", "r²SCAN single point (64 atoms, 120 k-points): 3.4 min on 16 vCPUs (AMD EPYC).", "r²SCAN relaxation, 3 runs (8 atoms): from 10 s (1,156 k-points, 4 steps) to 15 s (507 k-points, 6 steps) on 4 vCPUs, summing to 36 s.", "r²SCAN relaxation (64 atoms, 60 k-points, 4 steps): 2.7 min on 16 vCPUs (AMD EPYC).", "r²SCAN single point with band energies, 2 runs (8 atoms): 13 s (441 k-points, bands at 164 k-points) and 19 s (588 k-points, bands at 216 k-points) on 4 vCPUs.", "The learned potential PET-MAD, first guess at the structure, which DFT may not use (8 atoms): 9 s on 4 vCPUs (Intel Xeon).", "The learned potential PET-MAD, relaxations of the shaken end members, with the choice of their supercell (64 atoms): 31 s on 4 vCPUs (AMD EPYC).", "icet and the learned potential PET-MAD, search for a special quasirandom structure, and its relaxation to start DFT from (64 atoms): 32 s on 4 vCPUs (AMD EPYC).", "Together these used 2.1 vCPU-hours.", "Its runs, timed or not, include those on its pure end members."]}}